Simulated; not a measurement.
{"formula": "BaSi2As2", "space_group": "P4_2mc", "property": "refractive index and optical absorption", "method": {"name": "r²SCAN+rVV10 by independent particles, moved to HSE06's gap, without excitons, local fields, phonons or spin–orbit coupling", "program": "dft", "known_error": "In our tests on 54 crystals with direct gaps over 1.2 eV, it missed the refractive index measured below the gap by 3% on average, while Abbe numbers were about a quarter too high, and absorption near the edge was often only half the measured."}, "caution": "Some of these results are doubtful; see the notes after them.", "structure": {"cell": {"a": 7.672, "c": 8.476}, "sites": [["Ba", "2a", 0, 0, 0], ["Ba", "2c", 0, 0.5, 0.026], ["Si", "4e", 0.163, 0.5, 0.6036], ["Si", "4e", 0.3374, 0.5, 0.3701], ["As", "8f", 0.2339, 0.2526, 0.755]], "relaxed_in": "r²SCAN+rVV10", "starting_structure": "a guess, made by putting other elements into another crystal's structure, and relaxing or resizing it with learned potentials"}, "values": {"refractive_index_at_long_wavelengths": 3.28, "electronic_permittivity": 10.8, "refractive_index_at_589_nm": 4.05, "refractive_index_at_589_nm_by_polarisation": {"across c": 4.21, "along c": 3.7}, "birefringence_at_long_wavelengths": 0.254, "birefringence_at_589_nm": 0.518, "abbe_number": null, "onset_of_direct_absorption_at_1_per_μm_eV": 1.84, "onset_above_band_gap_eV": 1.04, "onset_of_direct_absorption_at_10_per_μm_eV": 2.05, "direct_absorption_at_589_nm_per_μm": 12, "efficiency_of_an_ideal_solar_cell_0.5_μm_thick_by_direct_absorption_percent": 10.8}, "ground_state": {"method": "r²SCAN+rVV10", "program": "dft", "energy_above_hull_meV_per_atom": 1, "magnetic_order": "none"}, "notes_on_the_results": {"notes": ["Every transition is moved up by 0.30 eV, which makes the least direct gap 0.91 eV, as in HSE06. The band gap in HSE06 is 0.80 eV, and without phonons nothing is absorbed between the two.", "The transition across r²SCAN+rVV10's least direct gap, at Γ, is forbidden or nearly so: its Kane energy 2|p|²/m is under 0.01 eV. The first transition at that point whose mean Kane energy is 1 eV or more lies 0.99 eV higher.", "Direct absorption that is under 1 per μm, but can still matter in a thick piece, begins at the least direct gap of 0.91 eV.", "Some polarisation reaches 1 per μm at 1.74 eV, and at 1.89 eV all of them do, a spread of 0.15 eV. By axis, it is first reached at 1.74 eV across c and 1.89 eV along c.", "Up to 8 eV, the mean ε₂, smoothed, has a peak of 15 at 3.9 eV.", "Light of 589 nm lies above the direct gap, so the index there is the real part of a complex one, which we haven't tested and which can change fast with the wavelength. The mean index rises by 0.0881 from 656 to 486 nm, for an Abbe number of 34.5, which doesn't count, since the crystal absorbs at or near those wavelengths.", "Sunlight (AM1.5G) offers 54.2 mA/cm² above the band gap of 0.80 eV, of which a film 500 nm thick on a mirror, with no reflection at its front, absorbs 23.6 by direct transitions. With only the radiative loss of a perfect absorber with that gap, a film's efficiency would be 10.8%.", "The onsets share the error of HSE06's gap. In our tests on 27 semiconductors to which it gave under 1 eV, HSE06 missed the measured gap by 0.2 eV on average.", "The remaining notes are on the crystal's structure and ground state.", "In r²SCAN+rVV10, a gap as narrow as this crystal's is often half the real one, or less."]}, "run_times": {"this_property": ["HSE06 single point with band energies (20 atoms, 32 k-points, bands at 1 k-point): 45 s on 16 vCPUs (AMD EPYC).", "r²SCAN+rVV10 single point with independent-particle optics, 2 runs (20 atoms, 5×5×5 k-mesh): 26 s (1 k-point for the optics, 50 empty bands) and 5.2 min (111 empty bands) on 16 vCPUs (AMD EPYC).", "Together these used 1.7 vCPU-hours."]}}